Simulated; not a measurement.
{"material": "amorphous SiO₂/largely crystalline HfO₂ with an oxide layer of 75% Be and 25% Li", "family": "dipole layers between amorphous silica and largely crystalline hafnia", "design": {"dopant": "Li", "codopant": "Be", "share": 75}, "added_cations_1e14_per_cm2": {"Be": 5.44, "Li": 1.81}, "method": "Learned potentials made this structure. NEP89 quenched the two films, and PET-MAD relaxed them, and then, with every mass set to 25 u, melted the middle of the stack at 5000 K, held it at 3200 K for 4.5 ps, cooled it to 1400 K in 9 ps and then to 100 K, and relaxed it. r²SCAN at 500 eV (PAW, Γ point, dipole correction) then relaxed it for up to 12 steps, towards 0.12 eV/Å. Atoms tagged 0 stayed where the potentials put them, and those tagged 2 moved as one body. The undoped stacks' and crystalline oxides' values were calculated beforehand in the DFT code, with the same PAW files. A threshold shift is the vacuum step of a blank, which is the same stack with a layer of HfO₂, less this stack's.", "check_against_measurements": "This method missed its check: for six elements, differences between mean shifts were 0.32 V off, where 0.25 was allowed and predicting no change gives 0.44. That supports a large change's direction, and not its size. The other quantities are unchecked. No measured shift was compared for Be. No measured shift was compared for Li.", "limits": "There is no silicon channel, gate metal or fixed charge, and the layer was put at the interface by hand. The potentials have no explicit long-range electrostatics. PET-MAD's energies favour large dipoles more than r²SCAN's do, so it probably exaggerates differences between layers. The slab's free faces can set its gap. The melt's height is fixed by an assumed volume for each oxide, which the added thickness mostly repeats.", "note": "This is one small glass. Its step scatters from glass to glass by 0.6 to 1.2 V, depending on the layer, so only the mean of many is a prediction. A state's shares are as the DFT code divides it among the atoms, and another division would give other shares.", "zero_of_the_shifts": "The blank only adds HfO₂ to HfO₂, which should shift nothing, yet its vacuum step lies 0.26 ± 0.05 V from that of the stack with no layer, for an unknown cause. So the zero of these shifts is unsure by about that much, and those from the blank were mostly more negative than the measured ones. This layer's mean shift is negative from the blank and positive from the stack with no layer, so the calculation doesn't show which way it moves a threshold.", "threshold_shift_of_all_cells_V": {"mean": -0.21, "standard_error": 0.079, "cells": 128, "mean_from_the_stack_with_no_layer": 0.055}, "r2SCAN": {"vacuum_step_hafnia_less_silica_eV": -0.939, "slab_gap_eV": 3.815, "highest_filled_state_shares": {"O": 0.94, "Si": 0.05, "Hf": 0.0, "Be": 0.0, "Li": 0.02}, "lowest_empty_state_shares": {"O": 0.4, "Si": 0.0, "Hf": 0.6, "Be": 0.0, "Li": 0.0}, "threshold_shift_V": -0.763, "largest_force_left_eV_per_angstrom": 0.115, "dopants": {"Be": {"effective_coordination_number": 3.23, "oxygen_bond_angstrom": 1.608, "share_of_its_oxygens_on_Si": 0.5, "share_of_its_oxygens_on_Hf": 0.64}, "Li": {"effective_coordination_number": 3.58, "oxygen_bond_angstrom": 1.988, "share_of_its_oxygens_on_Si": 1.0, "share_of_its_oxygens_on_Hf": 0.0}}, "Si_O_Si_bridges": 40, "oxygens_on_one_Si": 16, "O_O_bonds": 0}, "structure_from_the_learned_potentials": {"cell_angstrom": [10.5, 10.5, 27.0], "elements": "O O O O O Si Si Si Si O Si Si O O O O O O O O Si Si O O Si Si O O O O Si O O Si Si O O Si O O Si Si Si Si O Si O O O O O O Si Si O O O Si O O O O O Si O O O O O Si O O Hf O Hf Hf Hf Hf O O O O O O O O O O O Hf O O O O O O O O O O O O O O Hf Hf Hf O O O O O Hf Hf Hf O O O O O Hf Hf Hf Hf Hf Hf O Hf O Hf Hf O O O O O Hf Hf O O Hf O O O Be O O O O Li Be O Be Li O O Be Be Be", "tags": "011010011110010011100101011000111100001111111011100001110000000000111001221111211121211221222121121212211212212121211212122122221122111121222112111111111111111", "positions_angstrom": [[1.5, 6.109, 8.375], [0.274, 10.158, 11.589], [2.388, 8.517, 11.84], [9.453, 1.032, 5.048], [8.354, 9.107, 11.055], [4.208, 8.184, 6.053], [9.647, 2.476, 5.843], [8.107, 5.22, 15.056], [9.23, 10.451, 11.114], [3.909, 9.5, 10.248], [7.156, 4.567, 9.344], [3.072, 6.487, 8.241], [7.533, 4.379, 7.744], [7.774, 6.777, 11.717], [8.498, 3.562, 5.429], [2.8, 2.696, 7.367], [2.08, 1.409, 9.586], [1.678, 3.307, 11.399], [5.534, 5.329, 12.372], [9.347, 2.106, 7.406], [7.524, 4.675, 6.158], [9.075, 5.894, 11.065], [7.769, 8.031, 7.487], [4.081, 2.565, 10.846], [6.704, 9.218, 7.516], [0.334, 7.225, 8.721], [7.517, 4.439, 13.781], [3.265, 4.152, 5.283], [8.193, 6.123, 5.773], [9.105, 8.671, 5.247], [2.569, 2.04, 11.045], [6.226, 2.71, 12.366], [9.347, 0.526, 9.552], [5.681, 2.333, 10.882], [9.963, 10.041, 5.559], [0.976, 9.902, 5.04], [5.645, 8.907, 6.331], [2.952, 1.328, 8.232], [5.954, 0.742, 10.639], [3.576, 5.516, 15.809], [6.025, 4.072, 13.238], [3.631, 8.026, 10.892], [1.696, 9.899, 12.347], [3.514, 4.024, 15.14], [9.606, 6.721, 9.743], [2.338, 2.895, 5.81], [8.549, 0.958, 12.184], [3.475, 6.863, 9.778], [6.38, 5.934, 9.712], [3.351, 7.867, 7.406], [0.69, 3.065, 5.678], [9.98, 10.101, 7.181], [4.397, 5.188, 5.921], [5.117, 10.303, 9.626], [6.071, 9.147, 8.996], [0.738, 4.908, 16.599], [5.934, 4.643, 5.718], [2.359, 10.478, 5.655], [3.961, 5.355, 7.489], [3.424, 9.337, 5.233], [2.252, 0.192, 7.287], [2.692, 1.472, 5.06], [4.458, 0.77, 8.495], [8.807, 7.499, 6.38], [10.143, 7.243, 7.243], [4.354, 6.725, 5.306], [0.95, 8.543, 9.248], [8.439, 4.547, 10.381], [6.332, 3.208, 9.71], [9.003, 0.622, 7.963], [7.481, 0.161, 7.533], [4.994, 7.576, 11.703], [3.926, 4.936, 21.531], [5.076, 3.185, 21.956], [7.909, 8.273, 17.83], [5.155, 6.905, 16.375], [1.581, 4.85, 12.617], [0.397, 10.113, 15.914], [10.326, 3.195, 21.96], [2.267, 0.628, 15.908], [7.083, 10.249, 18.197], [1.682, 10.163, 18.253], [2.634, 3.193, 21.907], [9.207, 6.394, 14.934], [5.397, 4.936, 20.142], [9.602, 8.757, 16.9], [6.67, 8.469, 16.271], [5.396, 8.438, 20.14], [10.323, 10.194, 21.955], [7.871, 0.29, 13.931], [7.881, 10.192, 21.906], [7.923, 8.442, 19.948], [5.397, 1.439, 20.137], [3.318, 3.232, 16.561], [2.632, 10.19, 21.903], [9.313, 3.366, 18.188], [1.669, 3.17, 18.387], [2.676, 1.445, 19.948], [2.548, 0.781, 12.049], [2.674, 8.443, 19.943], [9.054, 6.461, 17.834], [5.074, 10.188, 21.953], [5.071, 6.686, 21.955], [6.809, 5.587, 16.026], [5.613, 10.31, 16.507], [1.262, 10.194, 20.43], [2.665, 1.492, 17.712], [7.925, 4.94, 19.95], [10.322, 6.691, 21.956], [6.897, 9.127, 13.338], [7.88, 6.695, 21.906], [1.324, 6.706, 18.277], [6.515, 3.189, 20.43], [8.209, 1.634, 17.777], [1.265, 3.195, 20.432], [6.733, 3.124, 18.237], [6.57, 6.67, 18.297], [7.926, 1.444, 19.949], [1.451, 8.242, 16.168], [7.884, 3.192, 21.907], [10.472, 6.851, 16.493], [3.924, 8.438, 21.528], [9.174, 8.441, 21.534], [7.735, 4.834, 17.872], [6.511, 6.688, 20.431], [9.178, 4.941, 21.534], [2.63, 6.693, 21.899], [3.93, 1.438, 21.531], [4.279, 8.755, 16.902], [2.498, 4.948, 17.704], [6.513, 10.19, 20.43], [0.146, 8.443, 20.144], [2.212, 3.84, 14.208], [7.189, 1.009, 15.771], [3.027, 6.046, 12.652], [10.264, 5.598, 12.102], [9.178, 1.444, 21.535], [2.619, 8.308, 17.866], [0.148, 1.447, 20.144], [2.675, 4.938, 19.946], [1.26, 6.692, 20.427], [4.52, 0.94, 17.63], [4.635, 10.078, 14.631], [0.146, 4.942, 20.142], [7.648, 8.312, 12.151], [4.966, 7.343, 14.343], [9.543, 10.124, 14.466], [8.775, 4.11, 16.059], [9.89, 1.019, 16.938], [7.792, 7.734, 9.609], [5.428, 8.789, 13.981], [3.83, 6.552, 17.962], [4.494, 6.549, 12.957], [0.913, 10.255, 9.256], [1.741, 9.84, 13.966], [4.926, 3.726, 14.384], [10.089, 3.905, 16.954], [6.125, 6.324, 11.24], [3.027, 10.351, 14.756]]}, "structure_after_r2SCAN": {"cell_angstrom": [10.5, 10.5, 27.0], "elements": "O O O O O Si Si Si Si O Si Si O O O O O O O O Si Si O O Si Si O O O O Si O O Si Si O O Si O O Si Si Si Si O Si O O O O O O Si Si O O O Si O O O O O Si O O O O O Si O O Hf O Hf Hf Hf Hf O O O O O O O O O O O Hf O O O O O O O O O O O O O O Hf Hf Hf O O O O O Hf Hf Hf O O O O O Hf Hf Hf Hf Hf Hf O Hf O Hf Hf O O O O O Hf Hf O O Hf O O O Be O O O O Li Be O Be Li O O Be Be Be", "tags": "011010011110010011100101011000111100001111111011100001110000000000111001221111211121211221222121121212211212212121211212122122221122111121222112111111111111111", "positions_angstrom": [[1.5, 6.109, 8.375], [0.27, 10.05, 11.547], [2.38, 8.38, 11.793], [9.453, 1.032, 5.048], [8.364, 8.986, 10.996], [4.208, 8.184, 6.053], [9.647, 2.476, 5.843], [8.157, 4.942, 14.953], [9.232, 10.338, 11.081], [3.916, 9.427, 10.248], [7.128, 4.493, 9.328], [3.072, 6.487, 8.241], [7.533, 4.379, 7.744], [7.786, 6.64, 11.694], [8.498, 3.562, 5.429], [2.8, 2.696, 7.367], [2.061, 1.332, 9.571], [1.648, 3.172, 11.38], [5.524, 5.169, 12.323], [9.347, 2.106, 7.406], [7.524, 4.675, 6.158], [9.078, 5.756, 11.038], [7.769, 8.031, 7.487], [4.064, 2.438, 10.828], [6.704, 9.218, 7.516], [0.31, 7.181, 8.732], [7.568, 4.251, 13.634], [3.265, 4.152, 5.283], [8.193, 6.123, 5.773], [9.105, 8.671, 5.247], [2.554, 1.913, 11.042], [6.255, 2.574, 12.26], [9.335, 0.489, 9.547], [5.668, 2.234, 10.805], [9.963, 10.041, 5.559], [0.976, 9.902, 5.04], [5.645, 8.907, 6.331], [2.952, 1.328, 8.232], [5.984, 0.655, 10.575], [3.602, 5.199, 15.735], [6.056, 3.904, 13.156], [3.653, 7.946, 10.883], [1.678, 9.759, 12.294], [3.571, 3.711, 15.062], [9.594, 6.597, 9.715], [2.338, 2.895, 5.81], [8.556, 0.804, 12.194], [3.52, 6.799, 9.763], [6.366, 5.862, 9.705], [3.351, 7.867, 7.406], [0.69, 3.065, 5.678], [9.98, 10.101, 7.181], [4.397, 5.188, 5.921], [5.094, 10.245, 9.594], [6.039, 9.089, 8.965], [0.751, 4.567, 16.482], [5.934, 4.643, 5.718], [2.359, 10.478, 5.655], [3.961, 5.355, 7.489], [3.424, 9.337, 5.233], [2.252, 0.192, 7.287], [2.692, 1.472, 5.06], [4.458, 0.77, 8.495], [8.807, 7.499, 6.38], [10.143, 7.243, 7.243], [4.354, 6.725, 5.306], [0.895, 8.5, 9.288], [8.41, 4.424, 10.356], [6.274, 3.136, 9.627], [9.003, 0.622, 7.963], [7.481, 0.161, 7.533], [4.983, 7.458, 11.721], [3.916, 4.584, 21.424], [5.066, 2.833, 21.849], [7.924, 7.932, 17.727], [5.176, 6.588, 16.312], [1.557, 4.661, 12.642], [0.412, 9.789, 15.835], [10.316, 2.843, 21.853], [2.292, 0.308, 15.851], [7.076, 9.899, 18.106], [1.671, 9.821, 18.15], [2.624, 2.841, 21.8], [9.276, 6.094, 14.849], [5.387, 4.585, 20.035], [9.631, 8.426, 16.832], [6.697, 8.149, 16.175], [5.386, 8.086, 20.033], [10.313, 9.842, 21.848], [7.895, 0.032, 13.901], [7.871, 9.84, 21.798], [7.913, 8.09, 19.841], [5.387, 1.088, 20.03], [3.375, 2.901, 16.474], [2.621, 9.838, 21.796], [9.311, 3.034, 18.051], [1.662, 2.833, 18.27], [2.665, 1.093, 19.84], [2.538, 0.646, 12.036], [2.664, 8.092, 19.836], [9.06, 6.125, 17.731], [5.063, 9.837, 21.845], [5.061, 6.335, 21.848], [6.857, 5.294, 15.916], [5.615, 9.98, 16.434], [1.252, 9.843, 20.322], [2.685, 1.159, 17.634], [7.914, 4.589, 19.843], [10.312, 6.339, 21.849], [6.901, 8.902, 13.276], [7.869, 6.343, 21.799], [1.33, 6.367, 18.171], [6.505, 2.837, 20.323], [8.204, 1.295, 17.676], [1.255, 2.843, 20.325], [6.736, 2.791, 18.121], [6.57, 6.331, 18.186], [7.916, 1.092, 19.842], [1.48, 7.914, 16.061], [7.873, 2.84, 21.8], [10.506, 6.526, 16.425], [3.914, 8.086, 21.421], [9.164, 8.09, 21.426], [7.755, 4.489, 17.751], [6.501, 6.336, 20.324], [9.167, 4.589, 21.427], [2.62, 6.342, 21.792], [3.919, 1.086, 21.424], [4.309, 8.425, 16.841], [2.508, 4.602, 17.601], [6.502, 9.838, 20.323], [0.136, 8.092, 20.036], [2.278, 3.527, 14.12], [7.193, 0.711, 15.728], [3.002, 5.843, 12.634], [10.267, 5.439, 12.063], [9.168, 1.092, 21.428], [2.628, 7.974, 17.765], [0.137, 1.095, 20.037], [2.665, 4.587, 19.838], [1.25, 6.341, 20.32], [4.534, 0.599, 17.565], [4.625, 9.783, 14.552], [0.135, 4.591, 20.034], [7.679, 8.163, 12.094], [4.974, 7.076, 14.297], [9.536, 9.781, 14.393], [8.795, 3.777, 15.908], [9.894, 0.708, 16.825], [7.8, 7.613, 9.568], [5.429, 8.513, 13.881], [3.83, 6.22, 17.884], [4.467, 6.344, 12.931], [0.918, 10.205, 9.103], [1.72, 9.627, 13.902], [5.002, 3.473, 14.318], [10.1, 3.553, 16.813], [6.121, 6.208, 11.234], [3.038, 10.066, 14.685]]}, "run_times": ["melt and quench of 2 cells with the learned potential PET-MAD, 64 runs (159 atoms): 2,230 to 5,603 s each on 4 vCPUs (AMD EPYC, Intel Xeon).", "r²SCAN relaxation, 128 runs (159 atoms): 107 to 1,411 s each on 16 vCPUs (AMD EPYC, Intel Xeon).", "HSE06 single point, 4 runs (159 atoms): 487 to 757 s each on 16 vCPUs (AMD EPYC, Intel Xeon)."]}